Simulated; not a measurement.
{"formula": "CoIr", "space_group": "P4/mmm", "property": "orbital make-up of the electronic states", "method": {"name": "r²SCAN, with Löwdin's projections of the states", "program": "our DFT code", "known_error": "In our tests on 61 crystals, our DFT code and VASP agreed within 0.05 eV on a centre and 1 point on a share nine times in ten, but another choice of orbitals often changes a share by 10 to 60% of itself, and typically moves a centre by 0.1 eV, or by 0.3 for an early metal's d and 0.7 for a metal's p."}, "notes": ["Our DFT code projects the states on free atoms' orbitals, made orthogonal by Löwdin's method, and our own script averages over energy, so counts and shares are approximate.", "A shell's centre is the mean energy of the middle 80% of its filled states, over all its element's atoms, and its marks are the means around their 10% and 90% points. Its count includes its share of the bonds, so a formally empty shell has one too.", "Energies are from the Fermi level, and states are counted down to −12 eV. A shell may have gaps between its marks, so its centre is a mean and needn't be a level. Weight in a distant band can pull a mark far out, and the centre too.", "Densities of states are of both spins, and are converged to about 5%, except beside narrow peaks and in dips. Those at the Fermi level are averaged over about 0.1 eV, so beside a steep edge they take in its tail.", "The rest of the states lies in shells that aren't named, such as most elements' outer s, or in no orbital, as between the atoms. Most metals' empty p shells aren't projected on, so their neighbours' counts and shares take in part of that weight.", "These states are calculated without spin–orbit coupling, which would split Ir 5d.", "The remaining notes are on the crystal's structure and ground state.", "r²SCAN puts the magnetic metals Cr, Fe and Co too low in energy beside many of their compounds, so one that has been made can seem unstable, most of all where that element is among its competing phases.", "r²SCAN can give a metal moments that are too large, or that the real one lacks, and can choose the wrong order."], "caution": "The crystal's structure or ground state is in some doubt; see the notes after the results.", "structure": {"cell": {"a": 2.677, "c": 3.523}, "sites": [["Co", "1a", 0, 0, 0], ["Ir", "1d", 0.5, 0.5, 0.5]], "relaxed_in": "r²SCAN", "starting_structure": "a calculated one from the Alexandria database"}, "values": {"filled_shells": {"Co 3d": {"electrons_per_atom": 7.6, "centre_eV": -2.94, "lower_mark_eV": -5.4, "upper_mark_eV": -0.7}, "Ir 5d": {"electrons_per_atom": 8.0, "centre_eV": -3.58, "lower_mark_eV": -6.2, "upper_mark_eV": -0.8}}, "states_at_the_fermi_level_per_eV_per_atom": 0.96, "mean_states_per_eV_per_atom_in_ranges_from_the_fermi_level": {"−1.5 to 0 eV": 1.23, "−0.3 to 0 eV": 1.03, "0 to 0.3 eV": 1.05, "0 to 1.5 eV": 1.14}, "shares_at_the_fermi_level_percent": {"Co 3d": 56, "Ir 5d": 38, "the rest": 6}, "states_at_the_fermi_level_per_eV_per_atom_of_its_element": {"Co 3d": 1.07, "Ir 5d": 0.74}}, "ground_state": {"method": "r²SCAN", "program": "our DFT code", "energy_above_hull_meV_per_atom": 67, "magnetic_order": "antiferromagnetic"}, "notes_on_the_results": {"notes": ["Within 1.5 eV of the Fermi level the density of states, per eV and atom and averaged over about 0.1 eV, is highest (1.84) at +0.90 eV. It stays above half of that from −0.03 to +1.18 eV. Within 1.5 eV of the Fermi level it is lowest (0.48) at the upper end of that range.", "The remaining notes are on the crystal's structure and ground state.", "Another structure of this formula, one from the Materials Project in space group P-6m2, lies 56 meV per atom below the crystal."]}, "run_times": {"this_property": ["Our DFT code, r²SCAN single point with density of states (4 atoms, 845 k-points, 5,760-point k-mesh for the density of states, spin-polarised): 63 s on 4 vCPUs (Intel Xeon)."]}}